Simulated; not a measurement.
{"formula": "Li3CeNp2S6", "space_group": "C2/m", "property": "Mössbauer parameters", "of": {"nucleus": "237Np"}, "method": {"name": "r²SCAN", "program": "dft", "known_error": "In our tests its isomer shifts missed 6 measured ones by 6 mm/s on average, of a range of 92."}, "notes": ["The parameters are for atoms at rest. They are calculated with harder PAW data than usual. Velocities are for the γ ray of 59.54 keV. The coupling is eQVzz, for the ground level's tabulated quadrupole moment Q of +3886 mb (Stone, IAEA, INDC(NDS)-0833, 2021).", "The isomer shift is against NpAl₂, from the density at the nucleus by a straight line that is fitted to the measured shifts of 6 sites. So few sites, of which only one is in a metal, make the known error itself unsure. The one of Np(VI) was missed by 16 mm/s when it was left out of the fit. We haven't compared this nucleus's calculated couplings with measured ones.", "Spin–orbit coupling is left out, which can move the gradients at and beside Ce and Np. In our tests it moved some heavy elements' by next to nothing, and Bi's in Bi₂Se₃ by over half.", "The gradients are those of the magnetic state, whose order, uneven filling of the orbitals or slight distortion can give a site a gradient or an asymmetry that the structure's symmetry forbids.", "The remaining notes are on the crystal's structure and ground state.", "r²SCAN leaves the 4f electron of trivalent Ce at the Fermi level, which can make an insulator a metal. A partly filled 4f shell has several states in r²SCAN, and a calculation can end in one that is up to 0.1 eV per atom above the lowest.", "A partly filled 5f shell has several states in r²SCAN, and a calculation can end in one that is up to 0.1 eV per atom above the lowest, with another gap and another ranking of the magnetic orders.", "The ground state's moments on neptunium are the spins alone, without the orbital moments that spin–orbit coupling brings. The real moments on neptunium, and their order, may be quite different, or they may vanish.", "r²SCAN puts the filled 5f levels of neptunium too high and the empty ones too low, so the real gap may be much wider than r²SCAN's.", "r²SCAN can choose the wrong magnetic order, or give one to a crystal that really has none."], "structure": {"cell": {"a": 7.02, "b": 12.164, "c": 6.609, "beta": 110.68}, "sites": [["Li", "2a", 0, 0, 0], ["Li", "4g", 0, 0.3295, 0], ["Ce", "2d", 0, 0.5, 0.5], ["Np", "4h", 0, 0.1664, 0.5], ["S", "4i", 0.2469, 0, 0.7548], ["S", "8j", 0.2468, 0.1689, 0.2462]], "relaxed_in": "r²SCAN", "starting_structure": "a calculated one from the Alexandria database"}, "values": {"sites": {"Np": {"isomer_shift_mm_per_s": 20, "quadrupole_coupling_mm_per_s": null}}}, "ground_state": {"method": "r²SCAN", "program": "dft", "energy_above_hull_meV_per_atom": 30, "magnetic_order": "ferromagnetic"}, "notes_on_the_results": {"notes": ["At Np the calculation gives a quadrupole coupling eQVzz of +22.42 mm/s, from Vzz = +11.5 at 56° to its shortest bond (to S) and η = 0.00, with Vzz in 10²¹ V/m².", "No quadrupole coupling is given as a value, since the f shell may be partly filled, and this calculation can't be relied on for which of its orbitals are filled.", "No hyperfine field is given, since at Np it usually comes mostly from the 5f electrons' orbital moment, which needs spin–orbit coupling."]}, "run_times": {"this_property": ["r²SCAN single point with electric field gradients (12 atoms, 192 k-points, spin-polarised, 800 eV cutoff): 21 min on 16 vCPUs (Intel Xeon)."]}}